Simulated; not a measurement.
{"formula": "CaIr2Al10", "space_group": "Cmcm", "property": "plasma frequency and Fermi velocity", "method": {"name": "r²SCAN", "program": "The DFT code and BoltzTraP2 26.3.1", "known_error": "In our tests on 28 metals, its plasma frequencies missed the measured ones by 13% in the median and were mostly too high, most of all in the magnets Fe and FeSn, at 1.7 and 2.6 times the measured."}, "notes": ["BoltzTraP2 interpolated the bands from 4191 irreducible k-points. The sums over the Fermi surface are at 300 K, without spin–orbit coupling. The plasma frequency is Drude's, unscreened. All electrons are taken to have one mean free path λ, which isn't calculated. Correlations that make electrons heavier are left out."], "structure": {"cell": {"a": 9.055, "b": 10.251, "c": 9.076}, "sites": [["Ca", "4c", 0, 0.1265, 0.25], ["Ir", "8d", 0.25, 0.25, 0], ["Al", "8e", 0.2225, 0, 0], ["Al", "8f", 0, 0.1581, 0.6018], ["Al", "8f", 0, 0.3789, 0.0531], ["Al", "8g", 0.1479, 0.6279, 0.25], ["Al", "8g", 0.2235, 0.3661, 0.25]], "relaxed_in": "r²SCAN", "starting_structure": "a calculated one from the Alexandria database"}, "values": {"plasma_frequency_eV": 2.58, "rms_fermi_velocity_1e5_m_per_s": 5.32, "resistivity_times_mean_free_path_1e-16_ohm_m2": 41.7, "lowest_plasma_frequency_eV": 2.35, "highest_plasma_frequency_eV": 2.77, "resistivity_times_mean_free_path_along_best_axis_1e-16_ohm_m2": 37.4, "resistivity_times_mean_free_path_along_worst_axis_1e-16_ohm_m2": 45.0}, "ground_state": {"method": "r²SCAN", "program": "dft", "energy_above_hull_meV_per_atom": 0, "magnetic_order": "none"}, "notes_on_the_results": {"notes": ["The plasma frequency is 2.77 eV along c, 2.59 along a and 2.35 along b, with a root mean square of 2.58. On their own k-mesh, these sums have 0.15 states per eV and atom at the Fermi level.", "The resistivity times λ is 37.4 × 10⁻¹⁶ Ω m² along c, 43.5 along a and 45.0 along b, with a harmonic mean of 41.7."]}, "run_times": {"this_property": ["r²SCAN single point with band energies, 15 runs (26 atoms, 108 k-points): from 12 s (bands at 42 k-points) to 62 s (bands at 1,048 k-points) on 16 vCPUs (AMD EPYC), summing to 9.8 min.", "BoltzTraP2, band interpolation and Boltzmann transport, 5 runs (26 atoms, 6 bands): from 2 s (42 irreducible k-points) to 13 s (1,547 irreducible k-points) on 4 vCPUs (AMD EPYC), summing to 24 s.", "BoltzTraP2, band interpolation and Boltzmann transport (26 atoms, 6 bands, 4,191 irreducible k-points): 56 s on 32 vCPUs (Intel Xeon).", "Together these used 3.1 vCPU-hours."]}}